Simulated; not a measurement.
{"material": "Os(0001) on HfO₂(001) (tetragonal zirconia structure)", "family": "metal films on oxides and halides", "design": {"metal": "Os(0001)", "substrate": "t-HfO2(001)"}, "interface": "Os(0001) on HfO₂(001) (tetragonal zirconia structure)", "metal_structure": "hcp", "model": "A clean film on a clean face, at 0 K. It is strained to a common cell with at least six of its atoms to a layer, and never to a smaller one or a multiple of that, even where the two lattices match, so it usually meets the face at many different sites. The work of adhesion is the work to part them, or twice the metal's surface energy if that is less. The contact angle follows from it by the Young–Dupré equation.", "method": "r²SCAN+rVV10 with PAW at 450 eV, in the DFT code. The learned potential PET-MAD searched for the face's reconstruction and the film's placing, and DFT relaxed the lowest that it found, with the ceramic's lower half held and the film's outer layers rigid. There is no dipole correction. Each material's crystal and surface energy, and an insulator's band edges, were calculated once beforehand, and aren't among this design's timed runs.", "check_against_measurements": {"summary": "The work of adhesion was compared with published wetting, mostly read at second hand (Harding 1970, Ogino 1973, Li 1992, Gladkikh 2015, and others). Nearly all is of liquid drops, whose works were divided by 0.78, the median ratio of the liquids' measured tensions to the calculated surface energies. On 46 pairs, changes were 0.73 J/m² off, against 0.84 for predicting none, but changes of substrate alone were no better than predicting none, and Fe, Co and Ni on silica came out about 1 J/m² too low. So the least change is supported only for a change of metal. A single contact angle, fitted to all pairs, does better, at 0.60. Pairs that reacted in the laboratory were left out, though some are allowed here, such as Ti on MgO. The angle was not scored, and the height and the barrier are unchecked. Three pairs that were found later, on Y₂O₃ and BaTiO₃, were missed by 0.4 to 0.6 J/m², and leave those figures nearly as they are. Only 16 of the listed crystals were compared, so the rest are unchecked, as are films of Sb, Bi and compounds.", "properties": {"work of adhesion": {"bar": "missed, with an error in a change of 0.73 J/m² where at most 0.45 was allowed, and 73% of signs right where 80% were needed", "least_change_taken_as_resolved": "0.8 J/m²"}}, "failed": {"a work of adhesion's change between two substrates": "an error in a change of 0.68 J/m², against a bar of 0.45 and 0.60 for predicting no change"}}, "work_of_adhesion_J_per_m2": 1.48, "work_to_part_J_per_m2": 1.48, "work_to_part_before_sides_relax_J_per_m2": 2.36, "work_to_part_by_PET_MAD_J_per_m2": 0.96, "given_back_as_sides_relax_J_per_m2": {"film": 0.07, "ceramic": 0.8}, "contact_angle_degrees": 126, "metal_surface_energy_J_per_m2": 3.64, "ceramic_surface_energy_mean_of_both_faces_J_per_m2": 1.74, "first_layer_above_highest_ceramic_atom_angstrom": 1.89, "first_layer_to_nearest_ceramic_atom": {"Os–O": {"least_angstrom": 2.01, "mean_angstrom": 2.54, "film_atoms": 12, "film_atoms_near_the_least": 7, "near_means_within_angstrom": 0.35}, "Os–Hf": {"least_angstrom": 2.83, "mean_angstrom": 3.2, "film_atoms": 12, "film_atoms_near_the_least": 6, "near_means_within_angstrom": 0.35}}, "in_the_top_angstrom_of_a_cell_of_the_bare_face": "1 O and 1 Hf", "area_angstrom2": 76.4, "film_principal_strains": [0.0277, -0.0403], "angle_as_laid_between_film_shortest_in_plane_bond_and_face_shortest_repeat_degrees": 0.0, "k_mesh": [4, 3, 1], "electron_barrier_with_HSE06_edges_eV": 2.55, "ceramic_HSE06_gap_on_its_mesh_eV": 6.36, "barrier_range_over_the_middle_atoms_eV": 0.7, "barrier_definition": "The bulk's HSE06 conduction edge, lined up on the electrostatic potential at the slab's middle atoms, less the slab's r²SCAN+rVV10 Fermi level. The range is the span of those atoms' line-ups. That span is between single sites of a thin, relaxed slab, and isn't the mean's error. In 173 test designs the innermost atoms alone moved the mean by at most about 0.25 eV.", "bulk_HSE06_and_r2SCAN_edges_seconds_on_16_CPUs": 11, "structure_relaxed_by_PET_MAD": {"cell_angstrom": [[3.569, 7.137, 0.0], [-7.137, 7.137, 0.0], [0.0, 0.0, 29.253]], "elements": ["O", "O", "O", "O", "O", "O", "Hf", "Hf", "Hf", "Hf", "Hf", "Hf", "O", "O", "O", "O", "O", "O", "O", "O", "O", "O", "O", "O", "Hf", "Hf", "Hf", "Hf", "Hf", "Hf", "O", "O", "O", "O", "O", "O", "O", "O", "O", "O", "O", "O", "Hf", "Hf", "Hf", "Hf", "Hf", "Hf", "O", "O", "O", "O", "O", "O", "O", "O", "O", "O", "O", "O", "Hf", "Hf", "Hf", "Hf", "Hf", "Hf", "O", "O", "O", "O", "O", "O", "Os", "Os", "Os", "Os", "Os", "Os", "Os", "Os", "Os", "Os", "Os", "Os", "Os", "Os", "Os", "Os", "Os", "Os", "Os", "Os", "Os", "Os", "Os", "Os", "Os", "Os", "Os", "Os", "Os", "Os", "Os", "Os", "Os", "Os", "Os", "Os", "Os", "Os", "Os", "Os", "Os", "Os", "Os", "Os", "Os", "Os", "Os", "Os"], "positions_angstrom": [[-1.844, 3.571, 5.5], [-1.844, 7.14, 5.5], [-1.844, 10.708, 5.5], [-5.413, 7.14, 5.5], [1.724, 3.571, 5.5], [1.724, 7.14, 5.5], [-0.062, 10.708, 6.44], [-3.631, 7.139, 6.44], [-3.631, 10.708, 6.44], [3.506, 7.139, 6.44], [-0.062, 3.571, 6.44], [-0.062, 7.139, 6.44], [-3.628, 5.355, 7.374], [-3.628, 8.924, 7.374], [-3.628, 12.492, 7.374], [-0.059, 1.786, 7.374], [-0.059, 5.355, 7.374], [-0.059, 8.924, 7.374], [-1.828, 3.57, 8.092], [-1.828, 7.139, 8.092], [-1.828, 10.708, 8.092], [-5.396, 7.139, 8.092], [1.741, 3.57, 8.092], [1.741, 7.139, 8.092], [-1.78, 5.355, 9.068], [-1.78, 8.923, 9.068], [-5.349, 5.355, 9.068], [-5.349, 8.923, 9.068], [1.788, 5.355, 9.068], [-1.78, 1.786, 9.068], [-3.569, 5.353, 10.091], [-3.569, 8.922, 10.091], [-3.569, 12.49, 10.091], [0.0, 1.784, 10.091], [-0.0, 5.353, 10.091], [-0.0, 8.922, 10.091], [-1.774, 3.59, 10.74], [-1.821, 7.188, 10.697], [-1.758, 10.683, 10.733], [-5.344, 7.139, 10.758], [1.768, 3.597, 10.728], [1.812, 7.068, 10.735], [-3.539, 3.571, 11.727], [-3.564, 7.216, 11.73], [-3.568, 10.713, 11.586], [-7.128, 7.066, 11.76], [-0.017, 3.632, 11.722], [-0.012, 7.173, 11.59], [-3.542, 5.417, 12.7], [-3.708, 9.062, 12.756], [-3.412, 12.33, 12.79], [-0.005, 1.782, 12.652], [-0.279, 5.468, 12.597], [0.44, 8.855, 12.57], [-1.733, 3.621, 13.559], [-1.845, 7.396, 13.415], [-1.331, 10.574, 13.43], [-5.453, 7.08, 13.387], [1.482, 3.706, 13.475], [2.082, 6.958, 13.509], [-1.592, 5.519, 14.26], [-2.063, 9.055, 14.57], [-1.578, 12.408, 14.291], [-5.545, 8.944, 14.196], [2.151, 5.249, 14.571], [1.698, 8.849, 14.25], [-3.394, 5.704, 15.228], [-3.931, 8.496, 15.254], [-3.228, 11.191, 15.07], [-0.08, 1.611, 15.234], [0.167, 5.7, 15.185], [-0.03, 8.669, 15.216], [-6.59, 20.34, 17.257], [-5.117, 17.996, 17.331], [-3.628, 15.651, 17.271], [-9.263, 20.428, 17.295], [-7.782, 17.987, 17.348], [-6.368, 15.669, 17.221], [-4.774, 13.255, 17.301], [-10.437, 18.09, 17.228], [-8.981, 15.649, 17.353], [-7.409, 13.159, 17.229], [-2.413, 18.011, 17.316], [-8.03, 22.77, 17.239], [-7.924, 21.21, 19.384], [-6.456, 18.829, 19.414], [-4.971, 16.421, 19.386], [-3.477, 14.072, 19.423], [-9.142, 18.836, 19.4], [-7.634, 16.428, 19.431], [-6.173, 14.078, 19.375], [-4.66, 11.675, 19.399], [-10.342, 16.474, 19.376], [-5.245, 21.155, 19.394], [-3.779, 18.831, 19.414], [-2.286, 16.423, 19.379], [-6.564, 20.401, 21.598], [-5.077, 18.022, 21.598], [-3.59, 15.643, 21.598], [-9.24, 20.401, 21.598], [-7.753, 18.022, 21.598], [-6.266, 15.643, 21.598], [-4.78, 13.264, 21.598], [-10.43, 18.022, 21.598], [-8.943, 15.643, 21.598], [-7.456, 13.264, 21.598], [-2.4, 18.022, 21.598], [-8.051, 22.78, 21.598], [-7.952, 21.194, 23.753], [-6.465, 18.815, 23.753], [-4.978, 16.436, 23.753], [-3.491, 14.057, 23.753], [-9.141, 18.815, 23.753], [-7.654, 16.436, 23.753], [-6.167, 14.057, 23.753], [-4.68, 11.678, 23.753], [-10.331, 16.436, 23.753], [-5.275, 21.194, 23.753], [-3.788, 18.815, 23.753], [-2.301, 16.436, 23.753]]}, "structure_relaxed_by_DFT": {"cell_angstrom": [[3.569, 7.137, 0.0], [-7.137, 7.137, 0.0], [0.0, 0.0, 29.253]], "elements": ["O", "O", "O", "O", "O", "O", "Hf", "Hf", "Hf", "Hf", "Hf", "Hf", "O", "O", "O", "O", "O", "O", "O", "O", "O", "O", "O", "O", "Hf", "Hf", "Hf", "Hf", "Hf", "Hf", "O", "O", "O", "O", "O", "O", "O", "O", "O", "O", "O", "O", "Hf", "Hf", "Hf", "Hf", "Hf", "Hf", "O", "O", "O", "O", "O", "O", "O", "O", "O", "O", "O", "O", "Hf", "Hf", "Hf", "Hf", "Hf", "Hf", "O", "O", "O", "O", "O", "O", "Os", "Os", "Os", "Os", "Os", "Os", "Os", "Os", "Os", "Os", "Os", "Os", "Os", "Os", "Os", "Os", "Os", "Os", "Os", "Os", "Os", "Os", "Os", "Os", "Os", "Os", "Os", "Os", "Os", "Os", "Os", "Os", "Os", "Os", "Os", "Os", "Os", "Os", "Os", "Os", "Os", "Os", "Os", "Os", "Os", "Os", "Os", "Os"], "positions_angstrom": [[-1.844, 3.571, 5.5], [-1.844, 7.14, 5.5], [-1.844, 10.708, 5.5], [-5.413, 7.14, 5.5], [1.724, 3.571, 5.5], [1.724, 7.14, 5.5], [-0.062, 10.708, 6.44], [-3.631, 7.139, 6.44], [-3.631, 10.708, 6.44], [3.506, 7.139, 6.44], [-0.062, 3.571, 6.44], [-0.062, 7.139, 6.44], [-3.628, 5.355, 7.374], [-3.628, 8.924, 7.374], [-3.628, 12.492, 7.374], [-0.059, 1.786, 7.374], [-0.059, 5.355, 7.374], [-0.059, 8.924, 7.374], [-1.828, 3.57, 8.092], [-1.828, 7.139, 8.092], [-1.828, 10.708, 8.092], [-5.396, 7.139, 8.092], [1.741, 3.57, 8.092], [1.741, 7.139, 8.092], [-1.78, 5.355, 9.068], [-1.78, 8.923, 9.068], [-5.349, 5.355, 9.068], [-5.349, 8.923, 9.068], [1.788, 5.355, 9.068], [-1.78, 1.786, 9.068], [-3.569, 5.353, 10.091], [-3.569, 8.922, 10.091], [-3.569, 12.49, 10.091], [0.0, 1.784, 10.091], [0.0, 5.353, 10.091], [0.0, 8.922, 10.091], [-1.793, 3.552, 10.7], [-1.81, 7.184, 10.696], [-1.766, 10.697, 10.639], [-5.366, 7.132, 10.73], [1.78, 3.593, 10.723], [1.799, 7.083, 10.674], [-3.567, 3.516, 11.713], [-3.566, 7.167, 11.734], [-3.528, 10.69, 11.599], [-7.15, 7.055, 11.754], [-0.026, 3.566, 11.696], [0.016, 7.098, 11.63], [-3.643, 5.358, 12.672], [-3.82, 9.033, 12.718], [-3.587, 12.338, 12.792], [-0.126, 1.744, 12.636], [-0.439, 5.378, 12.542], [0.222, 8.825, 12.601], [-1.902, 3.531, 13.518], [-2.034, 7.304, 13.376], [-1.586, 10.551, 13.207], [-5.56, 7.046, 13.348], [1.342, 3.656, 13.432], [1.784, 6.935, 13.351], [-1.728, 5.439, 14.217], [-2.292, 9.041, 14.437], [-1.735, 12.36, 14.222], [-5.695, 8.928, 14.229], [1.965, 5.228, 14.492], [1.514, 8.794, 14.261], [-3.526, 5.444, 15.196], [-4.039, 8.308, 15.135], [-3.27, 10.985, 14.958], [-0.228, 1.29, 15.114], [0.059, 5.815, 15.04], [-0.339, 8.696, 15.253], [-6.4, 20.234, 17.123], [-4.878, 17.888, 17.167], [-3.425, 15.53, 17.147], [-9.093, 20.331, 17.179], [-7.526, 17.896, 17.22], [-6.112, 15.585, 17.15], [-4.562, 13.12, 17.154], [-10.232, 17.983, 17.069], [-8.684, 15.493, 17.125], [-7.215, 13.097, 17.115], [-2.212, 17.901, 17.136], [-7.838, 22.659, 17.13], [-7.715, 21.104, 19.253], [-6.217, 18.712, 19.252], [-4.756, 16.341, 19.239], [-3.251, 13.955, 19.276], [-8.92, 18.741, 19.25], [-7.436, 16.334, 19.271], [-5.936, 13.955, 19.254], [-4.45, 11.578, 19.25], [-10.099, 16.343, 19.206], [-5.054, 21.095, 19.23], [-3.546, 18.708, 19.262], [-2.069, 16.344, 19.245], [-6.352, 20.296, 21.403], [-4.865, 17.917, 21.403], [-3.378, 15.538, 21.403], [-9.028, 20.296, 21.403], [-7.541, 17.917, 21.403], [-6.054, 15.538, 21.403], [-4.568, 13.159, 21.403], [-10.218, 17.917, 21.403], [-8.731, 15.538, 21.403], [-7.244, 13.159, 21.403], [-2.188, 17.917, 21.403], [-7.839, 22.676, 21.403], [-7.74, 21.09, 23.558], [-6.253, 18.71, 23.558], [-4.766, 16.331, 23.558], [-3.279, 13.952, 23.558], [-8.929, 18.71, 23.558], [-7.442, 16.331, 23.558], [-5.955, 13.952, 23.558], [-4.468, 11.573, 23.558], [-10.119, 16.331, 23.558], [-5.063, 21.09, 23.558], [-3.576, 18.71, 23.558], [-2.089, 16.331, 23.558]]}, "run_times": ["search of a film's placings with PET-MAD (120 atoms): 74 s on 16 vCPUs (Intel Xeon).", "r²SCAN+rVV10 relaxation of a slab, 5 runs (48 to 120 atoms): 60 to 1,476 s each on 16 vCPUs (AMD EPYC, Intel Xeon).", "r²SCAN+rVV10 levels of a slab (120 atoms): 114 s on 16 vCPUs (AMD EPYC)."]}